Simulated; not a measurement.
{"formula": "Rb2TlTcI8", "space_group": "P2/m", "property": "electric field gradients and quadrupole couplings", "method": {"name": "r²SCAN+rVV10", "program": "dft", "known_error": "In our tests on 74 crystals, none a known magnet or with a U, 83 quadrupole couplings lay typically 10% from the measured ones, but small ones can be far off, and in four salts with nearly degenerate d orbitals Fe's Mössbauer splittings were mostly 1.6 to 3 times too large."}, "notes": ["The gradients are for atoms at rest. Vzz is the tensor's principal value of largest size. A coupling is the size of eQVzz/h, for the isotope's tabulated quadrupole moment Q (Stone, IAEA, INDC(NDS)-0833, 2021). A site's number counts its element's sites in the structure's order.", "Spin–orbit coupling is left out, which can move the gradients at and beside Tl and I. In our tests it moved some heavy elements' by next to nothing, and Bi's in Bi₂Se₃ by over half.", "We haven't compared a gradient at Tl with measurement, so the known error doesn't cover it.", "The gradients are those of the magnetic state, whose order, uneven filling of the orbitals or slight distortion can give a site a gradient or an asymmetry that the structure's symmetry forbids. Where it makes a site's atoms differ, the largest is given. An NQR line leaves out the hyperfine field of that order, which would split it.", "The remaining notes are on the crystal's structure and ground state.", "The ground state's band edges weren't searched for again with spin–orbit coupling, so its gap with that may be too wide. The ground state's two gaps alone don't show whether spin–orbit coupling has inverted the bands.", "Without a U, the gap in r²SCAN+rVV10 of a compound with moments on an open d shell can be several times too narrow.", "r²SCAN+rVV10 can choose the wrong magnetic order, or give one to a crystal that really has none."], "caution": "Some of these results are doubtful; see the notes after them.", "values": {"sites": {"Rb": {"Vzz_1e21_V_per_m2": -4.19, "asymmetry": 0.17, "isotope": "87Rb", "quadrupole_coupling_size_MHz": 13.5, "highest_NQR_line_MHz": 6.79}, "Tl": {"Vzz_1e21_V_per_m2": 12.5, "asymmetry": 0.53}, "Tc": {"Vzz_1e21_V_per_m2": 3.95, "asymmetry": 0.26, "isotope": "99Tc", "quadrupole_coupling_size_MHz": 12.3, "highest_NQR_line_MHz": 2.04}, "I1": {"Vzz_1e21_V_per_m2": 35.7, "asymmetry": 0.32, "Vzz_axis": "towards a neighbouring Tl", "isotope": "127I", "quadrupole_coupling_size_MHz": 594, "highest_NQR_line_MHz": 175}, "I2": {"Vzz_1e21_V_per_m2": 49.1, "asymmetry": 0.17, "Vzz_axis": "towards a neighbouring Tc", "isotope": "127I", "quadrupole_coupling_size_MHz": 818, "highest_NQR_line_MHz": 244}, "I3": {"Vzz_1e21_V_per_m2": -39.1, "asymmetry": 0.92, "Vzz_axis": "at 89° to its shortest bond (to Tc)", "isotope": "127I", "quadrupole_coupling_size_MHz": 651, "highest_NQR_line_MHz": 174}}}, "structure": {"cell": {"a": 6.51, "b": 8.902, "c": 8.774, "beta": 94.07}, "sites": [["Rb", "2i", 0, 0.241, 0], ["Tl", "1c", 0, 0, 0.5], ["Tc", "1f", 0, 0.5, 0.5], ["I", "2m", 0.3185, 0, 0.7858], ["I", "2n", 0.2631, 0.5, 0.7595], ["I", "4o", 0.2364, 0.283, 0.3789]], "relaxed_in": "r²SCAN+rVV10", "starting_structure": "a calculated one from the Alexandria database"}, "ground_state": {"method": "r²SCAN+rVV10", "program": "dft", "energy_above_hull_meV_per_atom": 107, "magnetic_order": "antiferromagnetic"}, "notes_on_the_results": {"notes": ["By Löwdin's projections, I1's p orbital along the axis of Vzz holds 1.64 electrons, and the two across it 1.92 each on average; I2's p orbital along the axis of Vzz holds 1.58 electrons, and the two across it 1.90 each on average; I3's p orbital along the axis of Vzz holds 1.91 electrons, and the two across it 1.64 each on average. These counts move charge from anions to cations, so they compare only between sites with like neighbours, and to about 0.03 electron. In our tests such counts followed large changes of a gradient, but not always those of about 10%.", "Where the asymmetry is near 1, Vzz's sign and axis say little.", "The remaining notes are on the crystal's structure and ground state.", "The crystal's relaxation moved far from the starting structure."]}, "run_times": {"this_property": ["r²SCAN+rVV10 single point with electric field gradients (24 atoms, 48 k-points, spin-polarised): 2.0 min on 16 vCPUs (Intel Xeon).", "r²SCAN+rVV10 single point (24 atoms, 48 k-points, spin-polarised): 3.5 min on 16 vCPUs (Intel Xeon).", "Together these used 88 vCPU-minutes."]}}